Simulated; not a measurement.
{"formula": "KC6O3NH2Cl2", "space_group": "P-1", "property": "surface energy and band edges", "of": {"face": "(0 1 -1)", "termination": "half a plane of Cl, with H at 0.15 Å beneath it as cut"}, "method": {"name": "r²SCAN+rVV10 on a slab, with HSE06 for the band edges that are marked so", "program": "dft", "known_error": "In our tests on ten faces, ionisation energies were on average 0.4 eV off in HSE06 and 0.8 in r²SCAN, and up to 1.1 and 1.7 too low (MgO), and seven faces' affinities 0.3 and 0.4 eV off on average, and up to 0.9 and 1.2; the surface energy is untested."}, "notes": ["Layers, chains or molecules can stay where the learned potential left them, with forces under the limit, so the outer atoms' moves are unsure.", "The cut leaves half of one plane on each side, and a face that ends in a whole plane can have very different values.", "The cut breaks 2.9 K–O (2.72 Å) bonds per nm², for the two new faces together.", "The slab is bare and stoichiometric. A learned potential (PET-OMat) chose its cut and starting positions, from which r²SCAN+rVV10 relaxed it, with its middle held. A reconstruction may have been missed.", "The remaining notes are on the crystal's structure and ground state.", "The gap in r²SCAN+rVV10 is typically 20 to 30% too narrow, by our tests."], "structure": {"cell": {"a": 4.321, "b": 6.66, "c": 14.718, "alpha": 88.63, "beta": 81.11, "gamma": 77.17}, "sites": [["K", "2i", 0.1753, 0.2, 0.4474], ["C", "2i", 0.1415, 0.9765, 0.7765], ["C", "2i", 0.1683, 0.0343, 0.8629], ["C", "2i", 0.2543, 0.0741, 0.693], ["C", "2i", 0.3163, 0.1984, 0.8734], ["C", "2i", 0.4188, 0.2339, 0.7097], ["C", "2i", 0.4423, 0.2959, 0.7987], ["O", "2i", 0.2116, 0.0173, 0.6156], ["O", "2i", 0.2809, 0.5346, 0.3474], ["O", "2i", 0.4221, 0.7211, 0.4452], ["N", "2i", 0.4245, 0.6689, 0.364], ["H", "2i", 0.0773, 0.9535, 0.9222], ["H", "2i", 0.4357, 0.5819, 0.1937], ["Cl", "2i", -0.0301, 0.7699, 0.7631], ["Cl", "2i", 0.3469, 0.272, 0.9832]], "relaxed_in": "r²SCAN+rVV10", "starting_structure": "a measured one from the Crystallography Open Database", "slab": {"atoms": 120, "thickness_A": 23.8, "surface_cell": {"a": 4.32, "b": 16.3, "gamma": 103.3}}}, "values": {"surface_energy_J_per_m2": 0.15, "ionisation_energy_eV": 5.18, "electron_affinity_eV": 3.68, "ionisation_energy_hse06_eV": 5.53, "electron_affinity_hse06_eV": 3.33, "gap_at_face_eV": 1.5, "tensile_surface_stress_averaged_over_directions_N_per_m": 0.0, "outer_atoms_move_out_from_slab_middle_A": {"Cl": 0.05}}, "ground_state": {"method": "r²SCAN+rVV10", "program": "dft", "energy_above_hull_meV_per_atom": 484, "magnetic_order": "none"}, "notes_on_the_results": {"notes": ["The remaining notes are on the crystal's structure and ground state.", "Its volume ends 7% smaller than in the measured structure from which it began. The calculation leaves out thermal and zero-point expansion."]}, "run_times": {"this_property": ["The learned potential PET-OMat, first guess at the structure, which DFT may not use (30 atoms): 12 s on 4 vCPUs (Intel Xeon).", "The learned potential PET-OMat, screening and relaxations of candidate slabs, 4 runs: from 3.4 min (at most 128 atoms, 1 face) to 18 min (at most 128 atoms, 14 faces) on 16 vCPUs (AMD EPYC), summing to 36 min.", "r²SCAN+rVV10 relaxation in a fixed cell, 6 runs (cell with vacuum): from 31 s (60 atoms, 12 k-points, 10 steps) to 99 s (60 atoms, 8 k-points, 17 steps) on 16 vCPUs (AMD EPYC), summing to 6.5 min.", "r²SCAN+rVV10 single point, 11 runs: from 8 s (30 atoms, 40 k-points) to 45 s (120 atoms, 10 k-points, cell with vacuum) on 16 vCPUs (AMD EPYC), summing to 3.7 min.", "r²SCAN+rVV10 single point (30 atoms, 6 k-points, cell with vacuum): 19 s on 4 vCPUs (Intel Xeon).", "r²SCAN+rVV10 single point with band energies, 5 runs: from 6 s (30 atoms, 30 k-points, bands at 1 k-point) to 97 s (120 atoms, 10 k-points, bands at 26 k-points, cell with vacuum) on 16 vCPUs, summing to 3.4 min.", "HSE06 single point with band energies (30 atoms, 30 k-points, bands at 2 k-points): 28 s on 32 vCPUs (AMD EPYC).", "HSE06 single point, 3 runs (cell with vacuum): from 24 s (30 atoms, 6 k-points) to 82 s (90 atoms, 3 k-points) on 16 vCPUs (AMD EPYC), summing to 2.6 min.", "Together these used 14 vCPU-hours.", "These runs were for 3 cuts of its faces together."]}}